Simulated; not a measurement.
{"reaction": "Mg(tBu)2 → Mg(tBu) + tBu", "what": "Loss of tBu from bis(tert-butyl)magnesium as a radical, in the gas", "ligands": {"tBu": "tert-butyl"}, "about": "Each species is calculated as one uncharged molecule in vacuum, in its lowest form found, whatever its form in a real solid, liquid or vapour. Molecules are chosen to fill series, and some have never been made.", "series": ["Loss of tBu from M(tBu)2 as a radical, in the gas", "Loss of X from MgX2 as a radical, in the gas", "Loss of tBu from Mg(tBu)Z as a radical, in the gas"], "method": {"program": "The DFT code, in Gaussian basis sets, with all electrons and scalar relativity (X2C).", "structures": "Shapes, conformers and spins were searched with the learned potential OrbMol-v2. The lowest few of each spin were then relaxed in PBE0-D3(BJ), which also gave the harmonic vibrations. That used x2c-TZVPPall on C and H, and the energies' basis on other atoms.", "energies": "Single points on those structures, each with a search for lower electronic states, in x2c-TZVPPall (quadruple zeta from K on) with added diffuse functions, and with no counterpoise correction. Open shells are unrestricted, and so is a singlet where that lowers it. Each species has the spin that is lowest in ωB97M-V, which is the main method. ωB97M(2) is a double hybrid.", "CCSD(T)": "On restricted Hartree–Fock orbitals, in x2c-TZVPPall, plus MP2's change on going to x2c-QZVPPall with added diffuse functions. Hf to Hg instead have cc-pwCVTZ-PP and cc-pwCVQZ-PP, with core potentials. The valence is correlated, with any shells just under it, and the rest is frozen. It isn't extrapolated to a complete basis.", "thermal_terms": "An ideal gas at 1 bar, of rigid rotors with PBE0-D3(BJ)'s unscaled harmonic vibrations. The entropy of modes under about 100 cm⁻¹ is damped by Grimme's formula. Only one conformer counts, so entropies and free energies of floppy molecules are rough. All the methods share these terms, and the spin–orbit shift.", "charges_and_bond_orders": "Intrinsic charges and spin populations come from the DFT code's own form of intrinsic atomic orbitals, and bond orders are Wiberg–Mayer indices in similar orbitals.", "spin_orbit_coupling": "Only degenerate radicals' first-order lowering is counted, from their PBE0 orbitals, or for a free atom from the DFT code's built-in PBE atom."}, "check_against_measurements": "This reaction counts as unchecked, as the check had too few cases like it. On 36 measured main-group bond enthalpies (nearly all to H, halogens or alkyls, and none of them to Ga or In), ωB97M-V is off by a mean of 10 kJ/mol (3.1%), and passes the marks that were set beforehand.", "check_of_the_search": "Of 139 random reactions that were searched again, with 2.5 times the effort and other random starts, 0 of 263 species and 2 of 32 saddles came out over 4 kJ/mol lower. The largest fall in a barrier was 41 kJ/mol (13%). The reaction enthalpies moved by a mean of 0.1 kJ/mol (0.04%). That leaves out 1 whose repeat hadn't ended.", "products_less_reactants": {"enthalpy_at_298_K_kJ_per_mol": {"ωB97M-V": 191.2, "PBE0-D3(BJ)": 165.5, "r²SCAN-D4": 153.3, "ωB97M(2)": 193.2, "CCSD(T)": 198.2}, "agreement": "The 5 values agree on its sign. They span 45 kJ/mol, or 23% of ωB97M-V's.", "its_parts_kJ_per_mol": {"ωB97M-V electronic energy": 198.4, "spin–orbit shift": 0.0, "PBE0-D3(BJ) zero-point energy": -8.4, "heating to 298 K": 1.1}, "PBE0-D3(BJ)_entropy_at_298_K_J_per_mol_K": 184, "ωB97M-V_Gibbs_energy_at_1_bar_kJ_per_mol": {"298 K": 136, "500 K": 97, "700 K": 57}, "D3(BJ)_dispersion's_part_of_PBE0's_value_kJ_per_mol": 8.1}, "the_broken_bond_in_PBE0-D3(BJ)": {"ligand": "tBu", "distances_Å": {"Mg–C": 2.13}, "bond_order": 0.45, "relaxed_force_constant_N_per_m": 134, "ligand's_intrinsic_charge_e": -0.66, "ligand's_Bader_charge_e": -0.75, "electronic_energy_to_part_the_unrelaxed_fragments_kJ_per_mol": 218, "their_relaxation_afterwards_kJ_per_mol": {"the rest": -3, "the ligand": -44}}, "ceilings_on_the_rate": {"method": "A rough ceiling, as no path was searched: the equilibrium constant, times the rate at which the two products would rejoin if every collision of hard spheres 5 Å across did so, and at most kT/h. A barrier to rejoining, a change of spin or the need to line up makes the real rate lower, perhaps by powers of ten. It's the forward rate alone, in the high-pressure limit, so a small molecule at a reactor's pressure can be far slower, and a surface far faster. The rates aren't checked against measurements, and an error of 10 kJ/mol changes one 8-fold at 300 °C. The methods share their entropies, whose error can be tenfold too, and isn't in the spread.", "200 °C": {"log10_of_the_rate_per_s": {"ωB97M-V": -1.4, "PBE0-D3(BJ)": 1.4, "r²SCAN-D4": 2.7, "ωB97M(2)": -1.7, "CCSD(T)": -2.2}, "spread_across_methods_in_powers_of_ten": 5.0, "in_ωB97M-V": {"set_by": "the products' parting", "ΔH_kJ_per_mol": 189, "log10_of_the_prefactor_of_exp(−ΔH/RT)_per_s": 19.5}}, "300 °C": {"log10_of_the_rate_per_s": {"ωB97M-V": 2.3, "PBE0-D3(BJ)": 4.6, "r²SCAN-D4": 5.7, "ωB97M(2)": 2.1, "CCSD(T)": 1.7}, "spread_across_methods_in_powers_of_ten": 4.1, "in_ωB97M-V": {"set_by": "the products' parting", "ΔH_kJ_per_mol": 188, "log10_of_the_prefactor_of_exp(−ΔH/RT)_per_s": 19.4}}, "400 °C": {"log10_of_the_rate_per_s": {"ωB97M-V": 4.9, "PBE0-D3(BJ)": 6.9, "r²SCAN-D4": 7.8, "ωB97M(2)": 4.7, "CCSD(T)": 4.4}, "spread_across_methods_in_powers_of_ten": 3.5, "in_ωB97M-V": {"set_by": "the products' parting", "ΔH_kJ_per_mol": 187, "log10_of_the_prefactor_of_exp(−ΔH/RT)_per_s": 19.4}}}, "species": [{"species": "Mg(tBu)2", "name": "bis(tert-butyl)magnesium", "formula": "C8H18Mg", "spin": "singlet", "starts_relaxed": {"by the learned potential": 32, "by DFT, until clearly higher": 1}, "in_PBE0-D3(BJ)": {"bonds_to_the_centre": [{"ligand": "tBu", "count": 2, "distances_Å": {"Mg–C": 2.13}, "bond_order": 0.45, "relaxed_force_constant_N_per_m": 134, "ligand's_intrinsic_charge_e": -0.66}], "angles_degrees": {"C–Mg–C": [180]}, "centre's_charge_e": {"intrinsic": 1.33, "Bader": 1.5}, "dipole_moment_D": 0.01, "highest_filled_level_eV": -5.45, "orbital_gap_eV": 4.63, "zero_point_energy_kJ_per_mol": 626.5, "entropy_at_298_K_J_per_mol_K": 467, "strongest_harmonic_infrared_bands_[cm⁻¹,km/mol]": [[219, 59], [1495, 54], [2950, 644], [3045, 174], [3083, 197]], "atoms_Å": "Mg 0.000 0.000 0.000; C -1.573 -1.868 1.771; C -1.808 -0.604 0.950; C -2.314 0.495 1.878; C -2.881 -0.894 -0.095; H -1.237 -2.710 1.159; H -0.833 -1.721 2.564; H -2.506 -2.190 2.265; H -1.603 0.731 2.675; H -2.534 1.425 1.346; H -3.251 0.185 2.373; H -3.123 -0.016 -0.703; H -2.595 -1.699 -0.779; H -3.820 -1.210 0.389; C 1.565 1.805 -1.848; C 1.810 0.595 -0.952; C 2.858 0.966 0.093; C 2.355 -0.544 -1.807; H 2.500 2.117 -2.344; H 1.202 2.674 -1.290; H 0.842 1.598 -2.643; H 3.800 1.274 -0.393; H 2.544 1.803 0.724; H 3.106 0.129 0.754; H 2.584 -1.438 -1.219; H 1.663 -0.840 -2.601; H 3.294 -0.243 -2.303"}}, {"species": "Mg(tBu)", "name": "(tert-butyl)magnesium", "formula": "C4H9Mg", "spin": "doublet", "⟨S²⟩_in_ωB97M-V": 0.759, "starts_relaxed": {"by the learned potential": 16, "by DFT, until clearly higher": 1}, "in_PBE0-D3(BJ)": {"bonds_to_the_centre": [{"ligand": "tBu", "count": 1, "distances_Å": {"Mg–C": 2.211}, "bond_order": 0.49, "relaxed_force_constant_N_per_m": 86, "ligand's_intrinsic_charge_e": -0.58}], "centre's_charge_e": {"intrinsic": 0.58, "Bader": 0.62}, "centre's_intrinsic_spin_population": 0.58, "dipole_moment_D": 0.45, "highest_filled_level_eV": -4.6, "orbital_gap_eV": 2.52, "zero_point_energy_kJ_per_mol": 312.1, "entropy_at_298_K_J_per_mol_K": 338, "strongest_harmonic_infrared_bands_[cm⁻¹,km/mol]": [[1126, 138], [1491, 21], [2957, 349], [3053, 54], [3093, 77]], "atoms_Å": "Mg 0.000 0.000 0.000; C 0.568 -1.761 -2.425; C -0.499 -0.762 -2.015; C -1.858 -1.436 -1.950; C -0.533 0.404 -2.985; H 0.626 -2.615 -1.744; H 0.348 -2.167 -3.427; H 1.563 -1.310 -2.479; H -2.653 -0.746 -1.654; H -2.135 -1.835 -2.941; H -1.873 -2.281 -1.255; H -0.779 0.051 -4.000; H 0.430 0.919 -3.054; H -1.289 1.148 -2.718"}}, {"species": "tBu", "name": "tert-butyl radical", "formula": "C4H9", "smiles": "C[C](C)C", "spin": "doublet", "⟨S²⟩_in_ωB97M-V": 0.754}], "run_times": ["search over shapes, conformers and spins, with the learned potential OrbMol-v2, 3 runs (13 to 27 atoms): 9 to 131 s each on 4 vCPUs (AMD EPYC).", "PBE0-D3(BJ) relaxations and vibrations, in the DFT code (27 atoms): 456 s on 8 vCPUs (Intel Xeon).", "single points in four functionals, with PBE0's charges and bond orders, in the DFT code (27 atoms): 169 s on 8 vCPUs (AMD EPYC).", "PBE0-D3(BJ) relaxations and vibrations, in the DFT code, 2 runs (13 to 14 atoms): 42 to 105 s each on 4 vCPUs (AMD EPYC).", "single points in four functionals, with PBE0's charges and bond orders, in the DFT code, 2 runs (13 to 14 atoms): 39 to 92 s each on 4 vCPUs (AMD EPYC).", "CCSD(T) in a triple-zeta basis, and MP2 in a quadruple-zeta one, in the DFT code (27 atoms): 28 s on one H200.", "CCSD(T) in a triple-zeta basis, and MP2 in a quadruple-zeta one, in the DFT code (14 atoms): 283 s on 16 vCPUs (AMD EPYC).", "CCSD(T) in a triple-zeta basis, and MP2 in a quadruple-zeta one, in the DFT code (13 atoms): 83 s on 8 vCPUs (AMD EPYC).", "PBE0-D3(BJ) single points of the two unrelaxed fragments, in the DFT code (14 atoms): 7 s on 8 vCPUs (AMD EPYC)."]}